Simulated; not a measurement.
{"formula": "EuS", "space_group": "Fm-3m", "property": "relaxed structure and ground state", "method": {"name": "LAK", "program": "VASP 6.6.1", "in_general": "The crystal is relaxed with density functional theory in VASP, a plane-wave PAW code, using LAK, a meta-GGA functional, with spin. DFT starts from a learned potential's guess (PET-MAD or PET-OMat) where that lies near the starting structure, and from the starting structure too where the guess goes far. A few collinear magnetic orders are tried wherever a moment survives, and the relaxation keeps the starting symmetry unless such an order lowers it. All this is at 0 K, for perfectly ordered crystals, without zero-point energy, spin–orbit coupling, a Hubbard U or long-range dispersion forces. VASP gives the energies, forces and stresses, and our own optimiser moves the atoms and the cell, with the stress corrected for the finite cutoff.", "caveats": ["The ground state's runs didn't search the filling of the open d or f shell, so a state of lower energy, perhaps with a gap, may have been missed."]}, "caution": "Some of these results are doubtful; see the notes after them.", "values": {"volume_Å3_per_atom": 26.41, "density_g_per_cm3": 5.78, "formation_energy_eV_per_atom": -2.368, "band_gap_eV": 0.0, "magnetic_order": "ferromagnetic", "net_spin_moment_μB_per_formula_unit": 7.0, "largest_atomic_spin_moment_μB": 6.84}, "structure": {"cell": {"a": 5.956}, "sites": [["Eu", "4a", 0, 0, 0], ["S", "4b", 0.5, 0.5, 0.5]], "relaxed_in": "LAK", "starting_structure": "a measured one from the Crystallography Open Database", "before_relaxation": {"space_group": "Fm-3m", "cell": {"a": 5.969}, "sites": [["Eu", "4a", 0, 0, 0], ["S", "4b", 0.5, 0.5, 0.5]]}}, "measured": ["Measured at an unlisted temperature: a = 5.969 Å (Nowacki, Zeitschrift für Kristallographie, 1938; COD 8104348). Cells that old were often given in kX units, and so may be 0.2% too short. The relaxed volume is 0.7% smaller."], "notes_on_the_results": {"notes": ["Relaxed EuS: space group Fm-3m, 2 atoms in the primitive cell, 26.41 Å³ per atom, 5.78 g/cm³", "Neighbours: Eu has 6 S at 2.98 Å [EuS₆ octahedron]. S has 6 Eu at 2.98 Å.", "Formation energy: −2.368 eV per atom, from hcp Eu (space group P6_3/mmc, ferromagnetic in LAK; LAK puts this form 55 meV per atom lower than bcc Eu) and orthorhombic S₈ (space group Fddd).", "Magnetism: ferromagnetic, with a net moment of 7.00 μB per formula unit (μ₀M = 1.544 T). The pairs that S bridges at over 140° are Eu–S–Eu at 5.96 Å (180°). The moments within atomic spheres, whose radii are about 0.4 of each atom's shortest bond and so grow with it, are Eu 6.84, S −0.08 μB.", "This is the lowest state found from five collinear starts. On the structure relaxed from parallel spins, rougher runs with fewer k-points give the states these energies in meV per Eu, by the share of Eu–Eu pairs that are opposed: parallel, 0; 1/4 at 4.21 Å and half at 5.96 Å, +13.6; half at 4.21 Å and all at 5.96 Å, +23; 2/3 at 4.21 Å and none at 5.96 Å, +28. With each relaxed and with the full k-points, the best other state of short period lies 22 meV per Eu higher. An order that turns over less often, as with two layers up and two down, or unevenly, as with one spin in four, lies closer to parallel spins, at +12.9 meV per Eu with the full k-points, but isn't counted as the best other state. The list leaves out further states, from +29 up.", "Band gap (LAK): none, as the valence and conduction bands overlap, by at least 0.14 eV. The density of states at the Fermi level, averaged over about 0.1 eV, is 0.25 per eV per atom. Its spin polarisation is 99%, in favour of the majority spin. It is a half-metal: the minority spin has a gap of 3.13 eV, with the Fermi level 3.03 eV above the gap's lower edge. But LAK puts europium's filled 4f states too high, which often closes a gap, and makes what is said of the two spins unreliable. The electrons here nearly fill whole bands, so the real crystal may well be a semiconductor."], "on_the_method": {"caveats": ["The density of states at the Fermi level, averaged over about 0.1 eV, is 0.25 per eV per atom. Its spin polarisation is 99%, in favour of the majority spin. It is a half-metal: the minority spin has a gap of 3.13 eV, with the Fermi level 3.03 eV above the gap's lower edge. But LAK puts europium's filled 4f states too high, which often closes a gap, and makes what is said of the two spins unreliable."]}}, "run_times": {"this_calculation": ["VASP, LAK single point, 7 runs (spin-polarised, light settings): from 61 s (2 atoms, 5×5×5 k-mesh) to 12 min (8 atoms, 256 k-points) on 4 vCPUs (AMD EPYC), summing to 50 min.", "VASP, LAK single point (8 atoms, 1,024 k-points, spin-polarised): 20 min on 16 vCPUs (Intel Xeon).", "The learned potential PET-OMat, finite-difference Hessian to precondition DFT's relaxation, 4 runs: from 6 s (4 atoms) to 9 s (8 atoms) on 4 vCPUs (AMD EPYC), summing to 32 s.", "VASP, LAK relaxation (2 atoms, 1,024 k-points, spin-polarised, 4 steps): 7.4 min on 4 vCPUs (AMD EPYC).", "VASP, LAK relaxation, 3 runs (spin-polarised): from 3.8 min (2 atoms, 13×13×13 k-mesh, 3 steps) to 31 min (4 atoms, 2,048 k-points, 3 steps) on 16 vCPUs, summing to 46 min.", "VASP, LAK relaxation (8 atoms, 1,024 k-points, spin-polarised, 3 steps): 34 min on 32 vCPUs (AMD EPYC).", "VASP, LAK single point with band energies (2 atoms, 16×16×16 k-mesh, bands at 340 k-points, spin-polarised): 6.2 min on 16 vCPUs (AMD EPYC).", "Together these used 41 vCPU-hours."]}}